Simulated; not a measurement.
{"formula": "Au3Bi2Sb2", "space_group": "C2/m", "property": "Mössbauer parameters", "of": {"nucleus": "197Au"}, "method": {"name": "r²SCAN+rVV10", "program": "dft", "known_error": "Those of linear gold(I) were 11 to 38% too small, and those of square-planar gold(III) up to 1.9 mm/s off, most of all where the measured one is near zero."}, "notes": ["Spin–orbit coupling is left out, which can move the gradients at and beside Au, Bi and Sb. In our tests it moved some heavy elements' by next to nothing, and Bi's in Bi₂Se₃ by over half.", "Where the asymmetry is near 1, the signs and Vzz's axis say little.", "The line was fitted to shifts from −1.47 to +2.45 mm/s, so one outside that range may be further off."], "structure": {"cell": {"a": 13.674, "b": 4.351, "c": 6.075, "beta": 91.13}, "sites": [["Au", "2a", 0, 0, 0], ["Au", "4i", 0.1764, 0, 0.7427], ["Bi", "4i", 0.1913, 0, 0.2587], ["Sb", "4i", 0.454, 0, 0.2794]], "relaxed_in": "r²SCAN+rVV10", "starting_structure": "a calculated one from the Alexandria database"}, "values": {"sites": {"Au1": {"isomer_shift_mm_per_s": null, "quadrupole_splitting_mm_per_s": 0.89, "Vzz_1e21_V_per_m2": 8.38, "asymmetry": 0.03, "Vzz_axis": "towards a neighbouring Bi"}, "Au2": {"isomer_shift_mm_per_s": null, "quadrupole_splitting_mm_per_s": 1.19, "Vzz_1e21_V_per_m2": 10.1, "asymmetry": 0.83, "Vzz_axis": "towards a neighbouring Bi"}}}, "ground_state": {"method": "r²SCAN+rVV10", "program": "dft", "energy_above_hull_meV_per_atom": 46, "magnetic_order": "none"}, "notes_on_the_results": {"notes": ["The parameters are for atoms at rest. Velocities are for the γ ray of 77.3 keV. The splitting has the sign of eQVzz, for the ground level's tabulated quadrupole moment Q of +547 mb (Stone, IAEA, INDC(NDS)-0833, 2021). A site's number counts its element's sites in the structure's order.", "At Au1 the isomer shift comes out as +1.66 mm/s.", "At Au2 the isomer shift comes out as +2.74 mm/s.", "By Löwdin's projections in the DFT code, Au1's d orbitals hold 9.64 electrons, and dxy + dx²−y² − (dxz + dyz)/2 − dz² is −0.02, with z along the axis of Vzz; Au2's d orbitals hold 9.62 electrons, and dxy + dx²−y² − (dxz + dyz)/2 − dz² is −0.05, with z along the axis of Vzz. These counts move charge from anions to cations, so they compare only between sites with like neighbours, and to about 0.03 electron. A positive imbalance makes Vzz more positive, but uneven p orbitals, which aren't counted, often outweigh it.", "The isomer shift is against a source in Pt, from the density at the nucleus by a straight line that is fitted to the measured shifts of 12 sites. It misses those by nearly a fifth of their range, so the shift isn't given as a value."]}, "run_times": {"this_property": ["r²SCAN+rVV10 single point with electric field gradients (7 atoms, 2,240 k-points): 1.9 min on 16 vCPUs (Intel Xeon).", "r²SCAN+rVV10 single point with electric field gradients on a coarser k-mesh as a check (7 atoms, 1,050 k-points): 2.1 min on 4 vCPUs (Intel Xeon).", "r²SCAN+rVV10 single point (7 atoms, 480 k-points): 13 s on 16 vCPUs (AMD EPYC).", "Together these used 42 vCPU-minutes."]}}